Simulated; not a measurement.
{"formula": "Pd4AuGa", "space_group": "Cmmm", "property": "Bader charges", "method": {"name": "r²SCAN, with Bader's analysis of the density", "program": "our DFT code", "known_error": "In our tests on over 100 crystals, our DFT code's and VASP's mean charges of an element differed by 0.01 e in the median, and by about 0.3 e at most, in perchlorates, where our DFT code's match a calculation with all the electrons."}, "notes": ["A Bader charge is not an oxidation state: in a salt it's usually smaller, and in an alloy it also counts how the atoms share the space.", "Our own script averages the atoms' charges, and gives any maximum of the density on a bond between two like atoms of a non-metal or metalloid to those atoms.", "Electrons between the atoms, as in an electride, count as an atom's unless the density has a maximum there.", "The values leave out spin–orbit coupling."], "values": {"mean_charges_e": {"Pd": -0.12, "Au": -0.26, "Ga": 0.74}, "mean_basin_volumes_Å3": {"Pd": 15.7, "Au": 17.0, "Ga": 11.8}}, "structure": {"cell": {"a": 4.153, "b": 10.654, "c": 4.133}, "sites": [["Pd", "4i", 0, 0.3378, 0], ["Pd", "4j", 0, 0.1625, 0.5], ["Au", "2a", 0, 0, 0], ["Ga", "2c", 0.5, 0, 0.5]], "relaxed_in": "r²SCAN", "starting_structure": "a calculated one from the Alexandria database"}, "ground_state": {"method": "r²SCAN", "program": "our DFT code", "energy_above_hull_meV_per_atom": 66, "magnetic_order": "none"}, "run_times": {"this_property": ["Our DFT code, r²SCAN single point with Bader charges (6 atoms, 972 k-points): 28 s on 4 vCPUs (AMD EPYC)."]}}